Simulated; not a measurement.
{"formula": "LaIr2Si2", "space_group": "I4/mmm", "property": "relaxed structure and formation energy", "method": {"name": "r²SCAN", "program": "our DFT code", "known_error": "On alloys and other crystals with few anions or none in our tests, it missed measured formation enthalpies by 0.05 eV per atom and volumes by 1.5% on average."}, "notes": ["A learned potential took the relaxation's first steps, and DFT finished it. No distortion of lower symmetry was looked for, except any that an order of spins or orbitals brings, so the crystal may be unstable against one.", "The values with spin–orbit coupling rest on a further run, with no atom moved. All the others leave it out. In our tests on six compounds, our DFT code and VASP differed by 0.01 eV per atom on average in the coupling's effect on the formation energy.", "The hull is built from a list of measured and predicted phases of these elements, in the same method. Most of those were relaxed by a learned potential and then loosely by DFT, which in a few left the potential's cell as it was.", "In our tests the cohesive energies of 22 transition metals missed by 0.4 eV per atom on average, and a compound carries its elements' errors in proportion.", "The states at the Fermi level are averaged over about 0.1 eV.", "The formation energy is relative to double hcp La, fcc Ir and diamond Si."], "structure": {"cell": {"a": 4.124, "c": 10.385}, "sites": [["La", "2a", 0, 0, 0], ["Ir", "4d", 0, 0.5, 0.25], ["Si", "4e", 0, 0, 0.3703]], "relaxed_in": "r²SCAN", "before_relaxation": {"source": "a measured one from the Crystallography Open Database", "space_group": "I4/mmm", "cell": {"a": 4.094, "c": 10.248}, "sites": [["La", "2a", 0, 0, 0], ["Ir", "4d", 0, 0.5, 0.25], ["Si", "4e", 0, 0, 0.373]]}}, "values": {"formation_energy_eV_per_atom": -1.125, "energy_above_hull_meV_per_atom": 0, "cohesive_energy_eV_per_atom": 6.63, "band_gap_eV": 0.0, "states_at_fermi_level_per_eV_per_atom": 0.31, "unenhanced_sommerfeld_coefficient_mJ_per_K2_per_mol_of_atoms": 0.72, "density_g_per_cm3": 10.9, "volume_Å3_per_atom": 17.66, "magnetic_order": "none", "formation_energy_with_spin_orbit_eV_per_atom": -1.11, "band_gap_with_spin_orbit_eV": 0.0, "states_at_fermi_level_with_spin_orbit_per_eV_per_atom": 0.31, "dimensions_of_bonding": 3, "is_polar": false, "nearest_neighbours_Å": {"Ir–Si": 2.41, "La–Si": 3.21}, "neighbours": {"La": "8 Si at 3.21 Å and 8 Ir at 3.32 Å [2 more Si at 3.85 Å]", "Ir": "4 Si at 2.41 Å, 4 Ir at 2.92 Å and 4 La at 3.32 Å", "Si": "4 Ir at 2.41 Å, 1 Si at 2.69 Å and 4 La at 3.21 Å [1 more La at 3.85 Å]"}, "lowest_mixture_of_other_formulas": [{"formula": "LaIr3Si2", "space_group": "Imma", "share_of_atoms": 0.436, "formation_energy_eV_per_atom": -1.035, "structure_is_by_analogy": true}, {"formula": "La2Ir3Si5", "space_group": "Ibam", "share_of_atoms": 0.364, "formation_energy_eV_per_atom": -1.018, "structure_is_by_analogy": true}, {"formula": "La3Ir4Si4", "space_group": "Immm", "share_of_atoms": 0.2, "formation_energy_eV_per_atom": -1.079, "structure_is_from": "OQMD"}], "energy_above_that_mixture_meV_per_atom": -87}, "measured": ["Measured at an unlisted temperature: a = 4.094 Å and c = 10.248 Å (Shelton et al., Solid State Communications 52, 797, 1984; COD 1539359). The relaxed volume is 2.8% larger. In the measured cell, the relaxed fractional coordinates put every atom within 0.03 Å of its measured place.", "Measured on LaIr2Si2 (P4/nmm): Sommerfeld coefficient 1.62 mJ/(K² mol of atoms) (from the heat capacity, on a polycrystal).", "Measured on LaIr2Si2 (P4/nmm): band gap 0 eV (a metal, no gap).", "Measured: volume 17.18 Å³/atom (diffraction)."], "notes_on_the_results": {"notes": ["Another structure of this formula, one from the Materials Project in space group P4/nmm, lies 23 meV per atom above the crystal.", "The relaxed crystal is itself among the listed phases, one from the Materials Project, and the Materials Project or the COD lists a sample in its space group.", "No lower state came from starting with parallel or opposed spins."]}, "run_times": {"relaxation_and_ground_state": ["Our DFT code, r²SCAN single point, 10 runs: from 3 s (5 atoms, 400 k-points, light settings) to 75 s (10 atoms, 200 k-points, spin-polarised, light settings) on 4 vCPUs, summing to 3.0 min.", "Our DFT code, r²SCAN single point (10 atoms, 288 k-points, spin-polarised, light settings): 8 s on 16 vCPUs (AMD EPYC 9R05).", "Our DFT code, r²SCAN relaxation (5 atoms, 512 k-points, 5 steps): 17 s on 4 vCPUs (Intel Xeon 6975P-C).", "Our DFT code, r²SCAN single point with band energies (5 atoms, 512 k-points, bands at 210 k-points): 11 s on 4 vCPUs (Intel Xeon 6975P-C).", "Our DFT code, r²SCAN single point with density of states (5 atoms, 243 k-points, 1,944-point k-mesh for the density of states): 8 s on 4 vCPUs (Intel Xeon).", "Our DFT code, r²SCAN+SOC single point with density of states (5 atoms, 243 k-points, 1,944-point k-mesh for the density of states): 61 s on 4 vCPUs (Intel Xeon).", "Together these used 20 vCPU-minutes."]}}